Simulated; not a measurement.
{"formula": "Rb4KCe3Se8", "space_group": "R-3m", "property": "a calculation that gave no result", "of": {"calculation": "magnetocrystalline anisotropy", "settings": {"functional": "r2SCAN", "self-consistent": false}}, "method": {"name": "magnetocrystalline anisotropy, for the crystal as relaxed in r²SCAN+rVV10", "program": "dft"}, "notes": ["The remaining notes are on the crystal's structure and ground state.", "r²SCAN leaves the 4f electron of trivalent Ce at the Fermi level, which can make an insulator a metal. A partly filled 4f shell has several states in r²SCAN, and a calculation can end in one that is up to 0.1 eV per atom above the lowest.", "r²SCAN+rVV10 can give a metal moments that are too large, or that the real one lacks, and can choose the wrong order."], "caution": "The crystal's structure or ground state is in some doubt; see the notes after the results.", "structure": {"cell": {"a": 8.784, "c": 23.435}, "sites": [["Rb", "3a", 0, 0, 0], ["Rb", "9e", 0.5, 0, 0], ["K", "3b", 0, 0, 0.5], ["Ce", "9d", 0.5, 0, 0.5], ["Se", "6c", 0, 0, 0.2334], ["Se", "18h", 0.1531, 0.8469, 0.1004]], "relaxed_in": "r²SCAN+rVV10", "starting_structure": "a calculated one from the Alexandria database"}, "ground_state": {"method": "r²SCAN+rVV10", "program": "dft", "energy_above_hull_meV_per_atom": 19, "magnetic_order": "ferromagnetic", "kind_of_order_is_decided_in_this_method": false}, "notes_on_the_results": {"notes": ["The anisotropy is not settled, since the spins' response to spin–orbit coupling could not be solved.", "The remaining notes are on the crystal's structure and ground state.", "The magnetic order is undecided, since the lowest states are too close to rank with confidence.", "The ground state's Fermi level lies less than 0.1 eV above a gap of about 0.6 eV, with 1 electron between them for every 16 atoms, and less than 0.1 eV below a gap of about 0.4 eV, with 2 holes between them for every 16 atoms."]}, "run_times": {"this_calculation": ["r²SCAN single point with force-theorem magnetic anisotropy, stopped by an error (16 atoms, 108 k-points, spin-polarised): 3.8 min on 16 vCPUs (Intel Xeon)."]}}